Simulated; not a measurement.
{"formula": "Cd3ZnS4", "space_group": "P-43m", "property": "Pockels effect", "method": {"name": "r²SCAN perturbation theory for χ⁽²⁾, the Raman tensors, the Born charges and the vibrations at Γ, in a clamped cell at 0 K and at low optical frequency", "program": "The DFT code, with our own scripts for combining those by Veithen, Gonze and Ghosez's formula", "known_error": "In our tests on ten bulk crystals with gaps over 1.5 eV in r²SCAN, a main entry was typically 16% from the measured one and 0.6 to 1.3 times it, but three or four times off against films of AlN and GaN, and other entries were rougher."}, "notes": ["r is in Voigt's notation, with x, y and z along a, b and c. Symmetry gives the entries that aren't listed, and all change sign in the inverted crystal.", "Each largest value is over all polarisations of the light and directions of the field. The field's sense, which isn't given, is the one that makes r positive, and its parts' signs follow that.", "A field E changes the refractive index n by −n³rE/2.", "A direction in square brackets is a lattice vector's.", "The remaining notes are on the crystal's structure and ground state.", "The gap in r²SCAN is typically 20 to 30% too narrow, by our tests."], "values": {"largest_r_pm_per_V": 3.42, "largest_n3r_pm_per_V": 44.2, "largest_n3r_over_the_permittivity_along_the_field_pm_per_V": 4.88, "of_the_largest_r": {"light_polarised": "along [111]", "field": "along [111]", "electrons_part_pm_per_V": 2.19, "ions_part_pm_per_V": 1.23, "clamped_permittivity_along_the_field": 9.06, "vibrations_that_give_most": [{"frequency_cm-1": 237, "part_pm_per_V": 0.97, "kinetic_energy": "75% on S and 16% on Cd"}, {"frequency_cm-1": 68, "part_pm_per_V": 0.14, "kinetic_energy": "57% on Cd, 31% on Zn and 12% on S"}]}, "r_pm_per_V": {"r41": -2.96}, "electrons_parts_pm_per_V": {"r41": -1.9}, "ions_parts_pm_per_V": {"r41": -1.06}, "refractive_index": 2.347}, "structure": {"cell": {"a": 5.753}, "sites": [["Cd", "3c", 0, 0.5, 0.5], ["Zn", "1a", 0, 0, 0], ["S", "4e", 0.2365, 0.2365, 0.2365]], "relaxed_in": "r²SCAN", "starting_structure": "a calculated one from the Materials Project"}, "ground_state": {"method": "r²SCAN", "program": "dft", "energy_above_hull_meV_per_atom": 13, "magnetic_order": "none"}, "notes_on_the_results": {"notes": ["The electrons' response keeps r²SCAN's own gap, which is about 1.7 eV on its k-mesh, though a mesh can miss the band edges. The cell is clamped, as above its acoustic resonances, so the part that a piezoelectric strain adds is left out.", "The product n³r is largest for about the same light and field as r.", "The ratio of n³r to the clamped permittivity along the field is largest for about the same light and field as r."]}, "run_times": {"this_property": ["r²SCAN DFPT Raman tensors and χ⁽²⁾ with their ground state (8 atoms, 4×4×4 k-mesh, 7×7×7 k-mesh for the density and further k-points of its own for the field's response): 80 s on 16 vCPUs (AMD EPYC).", "r²SCAN DFPT Γ-point phonons, permittivity and Born charges with their ground state (8 atoms, 5×5×5 k-mesh, further k-points of its own for the field's response): 21 s on 16 vCPUs (AMD EPYC).", "Together these used 27 vCPU-minutes."]}}